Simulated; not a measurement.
{"formula": "Gd4CCl6", "space_group": "Pbam", "property": "band gap", "method": {"name": "HSE06, without phonons or spin–orbit coupling", "program": "dft", "known_error": "In our tests HSE06 left no gap in two magnets that are measured to have one of about 1 eV or more."}, "notes": ["The calculation keeps the crystal's symmetry, so it could miss a gap that needs orbitals or charges to order, or atoms to pair.", "The remaining notes are on the crystal's structure and ground state.", "Without a U, r²SCAN+rVV10 can turn an insulating oxide or halide with moments into a metal."], "caution": "The crystal's structure or ground state is in some doubt; see the notes after the results.", "structure": {"cell": {"a": 12.32, "b": 13.017, "c": 3.798}, "sites": [["Gd", "4g", 0.1197, 0.1526, 0], ["Gd", "4h", 0.1105, 0.9223, 0.5], ["C", "2a", 0, 0, 0], ["Cl", "4g", 0.2481, 0.8309, 0], ["Cl", "4h", 0.0047, 0.2606, 0.5], ["Cl", "4h", 0.2379, 0.58, 0.5]], "relaxed_in": "r²SCAN+rVV10", "starting_structure": "a guess, made by putting other elements into another crystal's structure, and relaxing or resizing it with learned potentials"}, "values": {"band_gap_eV": 0.0}, "ground_state": {"method": "r²SCAN+rVV10", "program": "dft", "energy_above_hull_meV_per_atom": 9, "band_gap_eV": 0.0, "magnetic_order": "antiferromagnetic", "kind_of_order_is_decided_in_this_method": false}, "notes_on_the_results": {"notes": ["The bands touch, cross or nearly do, so any gap is under 0.05 eV.", "The band edges aren't followed once the gap has closed, so how far the bands overlap or have crossed is unknown.", "The remaining notes are on the crystal's structure and ground state.", "The magnetic order is undecided, since the lowest states are too close to rank with confidence.", "r²SCAN+rVV10 can choose the wrong magnetic order in a metal."]}, "run_times": {"this_property": ["HSE06 single point with band energies, 2 runs (22 atoms, 24 k-points, spin-polarised): 2.1 min (bands at 9 k-points) and 2.7 min (bands at 11 k-points) on 32 vCPUs (Intel Xeon).", "PBEsol+U single point, 2 runs (22 atoms, 4 k-points, spin-polarised): 15 to 17 s each on 4 vCPUs (Intel Xeon).", "PBEsol+U search for the lowest filling of the orbitals (22 atoms, 4 k-points, spin-polarised, light settings): 1.9 min on 4 vCPUs (Intel Xeon).", "Together these used 2.7 vCPU-hours."]}}